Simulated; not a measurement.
{"formula": "MnTiMoO6", "space_group": "P4_2nm", "property": "orbital make-up of the electronic states", "method": {"name": "r²SCAN+U (U = 1.7 eV on Mn, 1.4 eV on Ti and 2.7 eV on Mo), with Löwdin's projections of the states", "program": "our DFT code", "known_error": "In our tests on eleven compounds of Cr to Ni, VASP's U, which acts on other orbitals than our DFT code's, gave the d states 1 to 9 points more of the valence edge, in one made the lowest empty state another band's, and moved the d states' centre up by up to 0.4 eV and the anion's p down by up to 0.6 in the five where those were compared, while another choice of orbitals often changes a share by 10 to 60% of itself."}, "notes": ["Our DFT code projects the states on free atoms' orbitals, made orthogonal by Löwdin's method, and our own script averages over energy, so counts and shares are approximate.", "A shell's centre is the mean energy of the middle 80% of its filled states, over all its element's atoms, and its marks are the means around their 10% and 90% points. Its count includes its share of the bonds, so a formally empty shell has one too.", "What a shell has below the lowest energy that is counted, as in the 2s bands of N, O and F, is left out, so its count can be short.", "Energies are from the valence-band top, and states are counted down to −12 eV. A shell may have gaps between its marks, so its centre is a mean and needn't be a level. Weight in a distant band can pull a mark far out, and the centre too.", "The U lowers the filled states of the shell that it acts on and raises the empty ones, so these figures depend on its size.", "The shares of the highest filled and the lowest empty state are means over any states that are degenerate with them. Those within 0.3 eV can differ, since a flatter band nearby can outweigh that state.", "The rest of the states lies in shells that aren't named, such as most elements' outer s, or in no orbital, as between the atoms. Most metals' empty p shells aren't projected on, so their neighbours' counts and shares take in part of that weight.", "The remaining notes are on the crystal's structure and ground state.", "The gap in r²SCAN+U may be too narrow, but a U on Mo or W can also open a gap in a crystal that is really a metal.", "r²SCAN+U can choose the wrong magnetic order, or give one to a crystal that really has none."], "caution": "The crystal's structure or ground state is in some doubt; see the notes after the results.", "values": {"filled_shells": {"Mn 3d": {"electrons_per_atom": 4.9, "centre_eV": -3.82, "lower_mark_eV": -6.0, "upper_mark_eV": -1.0}, "Ti 3d": {"electrons_per_atom": 1.8, "centre_eV": -4.35, "lower_mark_eV": -6.2, "upper_mark_eV": -1.9}, "Mo 4d": {"electrons_per_atom": 3.4, "centre_eV": -4.57, "lower_mark_eV": -6.7, "upper_mark_eV": -0.7}, "O 2p": {"electrons_per_atom": 4.9, "centre_eV": -3.69, "lower_mark_eV": -6.1, "upper_mark_eV": -1.6}}, "shares_within_0.3_eV_of_the_valence_band_top_percent": {"O 2p": 45, "Mn 3d": 32, "Mo 4d": 14, "Ti 3d": 5, "the rest": 5}, "shares_within_0.3_eV_of_the_conduction_band_bottom_percent": {"Mn 3d": 39, "O 2p": 29, "Mo 4d": 13, "Ti 3d": 12, "the rest": 6}, "shares_of_the_highest_filled_state_percent": {"O 2p": 57, "Mn 3d": 31, "Mo 4d": 5, "Ti 3d": 5, "the rest": 2}, "shares_of_the_lowest_empty_state_percent": {"Mn 3d": 54, "O 2p": 22, "Mo 4d": 9, "Ti 3d": 6, "the rest": 10}, "other_spins_edge_below_the_valence_band_top_eV": 0.82, "other_spins_edge_above_the_conduction_band_bottom_eV": 1.19, "top_and_bottom_have_opposite_spins": false}, "structure": {"cell": {"a": 4.548, "c": 9.254}, "sites": [["Mn", "2a", 0, 0, 0], ["Ti", "2a", 0, 0, 0.338], ["Mo", "2a", 0, 0, 0.667], ["O", "4c", 0.1992, 0.1992, 0.4973], ["O", "4c", 0.2013, 0.2013, 0.8267], ["O", "4c", 0.2049, 0.2049, 0.173]], "relaxed_in": "r²SCAN+U (U = 1.7 eV on Mn, 1.4 eV on Ti and 2.7 eV on Mo)", "starting_structure": "a calculated one from the Alexandria database"}, "ground_state": {"method": "r²SCAN+U", "program": "our DFT code", "energy_above_hull_meV_per_atom": 62, "magnetic_order": "ferromagnetic"}, "notes_on_the_results": {"notes": ["The remaining notes are on the crystal's structure and ground state.", "The electrons with a U may settle in several states, and this is the lowest that a search found in this cell."]}, "run_times": {"this_property": ["Our DFT code, r²SCAN+U single point with density of states (18 atoms, 196 k-points, 864-point k-mesh for the density of states, spin-polarised): 73 s on 16 vCPUs (AMD EPYC)."]}}